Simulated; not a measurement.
{"material": "K(110) on SrO(001) (rock salt structure)", "family": "metal films on oxides and halides", "design": {"metal": "K(110)", "substrate": "SrO(001)"}, "interface": "K(110) on SrO(001) (rock salt structure)", "metal_structure": "bcc", "model": "A clean film on a clean face, at 0 K. It is strained to a common cell with at least six of its atoms to a layer, and never to a smaller one or a multiple of that, even where the two lattices match, so it usually meets the face at many different sites. The work of adhesion is the work to part them, or twice the metal's surface energy if that is less. The contact angle follows from it by the Young–Dupré equation.", "method": "r²SCAN+rVV10 with PAW at 450 eV, in the DFT code. The learned potential PET-MAD searched for the face's reconstruction and the film's placing, and DFT relaxed the lowest that it found, with the ceramic's lower half held and the film's outer layers rigid. There is no dipole correction. The metal's surface energy is for the film's own strain, by r²SCAN+rVV10, with its own PAW datasets and a smooth cutoff centred on 300 eV. The crystal was strained in the plane as the film is, and its planes' spacing was relaxed. A slab of eight such planes, with one cell in the plane and so no room to reconstruct, was relaxed, and counted from that crystal. With no strain that method gives 0.14 J/m², against 0.13 at 450 eV in the DFT code. Each material's crystal, the ceramic's surface energy and an insulator's band edges were calculated once beforehand, and aren't among this design's timed runs. The crystals and edges are from the DFT code, and a surface energy whose method isn't given above is from the DFT code.", "check_against_measurements": {"summary": "The work of adhesion was compared with published wetting, mostly read at second hand (Harding 1970, Ogino 1973, Li 1992, Gladkikh 2015, and others). Nearly all is of liquid drops, whose works were divided by 0.78, the median ratio of the liquids' measured tensions to the calculated surface energies. On 46 pairs, changes were 0.73 J/m² off, against 0.84 for predicting none, but changes of substrate alone were no better than predicting none, and Fe, Co and Ni on silica came out about 1 J/m² too low. So the least change is supported only for a change of metal. A single contact angle, fitted to all pairs, does better, at 0.60. Pairs that reacted in the laboratory were left out, though some are allowed here, such as Ti on MgO. The angle was not scored, and the height and the barrier are unchecked. Three pairs that were found later, on Y₂O₃ and BaTiO₃, were missed by 0.4 to 0.6 J/m², and leave those figures nearly as they are. Only 16 of the listed crystals were compared, so the rest are unchecked, as are films of Sb, Bi and compounds.", "properties": {"work of adhesion": {"bar": "missed, with an error in a change of 0.73 J/m² where at most 0.45 was allowed, and 73% of signs right where 80% were needed", "least_change_taken_as_resolved": "0.8 J/m²"}}, "failed": {"a work of adhesion's change between two substrates": "an error in a change of 0.68 J/m², against a bar of 0.45 and 0.60 for predicting no change"}}, "caution": "Some of these results are doubtful; see the notes after them.", "work_of_adhesion_J_per_m2": 0.23, "work_to_part_J_per_m2": 0.23, "work_to_part_before_sides_relax_J_per_m2": 0.26, "work_to_part_by_PET_MAD_J_per_m2": 0.13, "given_back_as_sides_relax_J_per_m2": {"film": 0.01, "ceramic": 0.02}, "contact_angle_degrees": 54, "metal_surface_energy_J_per_m2": 0.14, "ceramic_surface_energy_mean_of_both_faces_J_per_m2": 0.76, "first_layer_above_highest_ceramic_atom_angstrom": 3.38, "first_layer_to_nearest_ceramic_atom": {"K–O": {"least_angstrom": 3.1, "mean_angstrom": 3.55, "film_atoms": 7, "film_atoms_near_the_least": 4, "near_means_within_angstrom": 0.35}, "K–Sr": {"least_angstrom": 3.84, "mean_angstrom": 4.07, "film_atoms": 7, "film_atoms_near_the_least": 5, "near_means_within_angstrom": 0.35}}, "in_the_top_angstrom_of_a_cell_of_the_bare_face": "1 Sr and 1 O", "area_angstrom2": 132.1, "film_principal_strains": [-0.0206, -0.0304], "angle_as_laid_between_film_shortest_in_plane_bond_and_face_shortest_repeat_degrees": 35.5, "k_mesh": [4, 2, 1], "electron_barrier_with_HSE06_edges_eV": 1.58, "ceramic_HSE06_gap_on_its_mesh_eV": 4.79, "barrier_range_over_the_middle_atoms_eV": 0.28, "barrier_definition": "The bulk's HSE06 conduction edge, lined up on the electrostatic potential at the slab's middle atoms, less the slab's r²SCAN+rVV10 Fermi level. The range is the span of those atoms' line-ups. That span is between single sites of a thin, relaxed slab, and isn't the mean's error. In 173 test designs the innermost atoms alone moved the mean by at most about 0.25 eV.", "bulk_HSE06_and_r2SCAN_edges_seconds_on_16_CPUs": 6, "structure_relaxed_by_PET_MAD": {"cell_angstrom": [[-7.269, 0.0, 0.0], [-3.635, -18.174, 0.0], [0.0, 0.0, 33.461]], "elements": ["O", "O", "O", "O", "O", "O", "O", "O", "O", "O", "Sr", "Sr", "Sr", "Sr", "Sr", "Sr", "Sr", "Sr", "Sr", "Sr", "O", "O", "O", "O", "O", "O", "O", "O", "O", "O", "Sr", "Sr", "Sr", "Sr", "Sr", "Sr", "Sr", "Sr", "Sr", "Sr", "O", "O", "O", "O", "O", "O", "O", "O", "O", "O", "Sr", "Sr", "Sr", "Sr", "Sr", "Sr", "Sr", "Sr", "Sr", "Sr", "O", "O", "O", "O", "O", "O", "O", "O", "O", "O", "Sr", "Sr", "Sr", "Sr", "Sr", "Sr", "Sr", "Sr", "Sr", "Sr", "K", "K", "K", "K", "K", "K", "K", "K", "K", "K", "K", "K", "K", "K", "K", "K", "K", "K", "K", "K", "K", "K", "K", "K", "K", "K", "K", "K"], "positions_angstrom": [[-5.452, -12.722, 5.555], [-5.452, -9.088, 5.555], [-5.452, -5.453, 5.555], [-5.452, -1.818, 5.555], [-9.087, -12.722, 5.555], [-9.087, -9.088, 5.555], [-1.817, -5.453, 5.555], [-1.817, -1.818, 5.555], [-5.452, -16.357, 5.555], [-9.087, -16.357, 5.555], [-7.27, -14.54, 5.5], [-7.27, -10.905, 5.5], [-7.27, -7.27, 5.5], [-7.27, -3.635, 5.5], [-3.635, -14.54, 5.5], [-3.635, -10.905, 5.5], [-3.635, -7.27, 5.5], [-3.635, -3.635, 5.5], [-3.635, -0.001, 5.5], [-0.0, -0.001, 5.5], [-7.27, -14.539, 8.036], [-7.27, -10.904, 8.036], [-7.27, -7.269, 8.036], [-7.27, -3.635, 8.036], [-3.635, -14.539, 8.036], [-3.635, -10.904, 8.036], [-3.635, -7.269, 8.036], [-3.635, -3.635, 8.036], [-3.635, 0.0, 8.036], [-0.0, 0.0, 8.036], [-5.452, -12.722, 8.036], [-5.452, -9.087, 8.036], [-5.452, -5.452, 8.036], [-5.452, -1.817, 8.036], [-9.087, -12.722, 8.036], [-1.817, -9.087, 8.036], [-1.817, -5.452, 8.036], [-1.817, -1.817, 8.036], [-5.452, -16.356, 8.036], [-9.087, -16.356, 8.036], [-5.434, -12.722, 10.696], [-5.452, -9.087, 10.681], [-5.463, -5.455, 10.692], [-5.444, -1.816, 10.681], [-9.102, -12.722, 10.696], [-1.815, -9.087, 10.681], [-1.804, -5.455, 10.691], [-1.823, -1.816, 10.682], [-5.452, -16.357, 10.682], [-9.084, -16.357, 10.682], [-7.268, -14.534, 10.623], [-7.268, -10.912, 10.621], [-7.268, -7.264, 10.63], [-7.268, -3.636, 10.632], [-3.634, -14.538, 10.639], [-3.634, -10.909, 10.634], [-3.634, -7.264, 10.624], [-3.634, -3.642, 10.626], [-3.634, -0.001, 10.618], [0.001, -0.003, 10.618], [-7.267, -14.538, 13.115], [-7.267, -10.906, 13.118], [-7.267, -7.283, 13.226], [-7.268, -3.61, 13.179], [-3.633, -14.566, 13.23], [-3.633, -10.886, 13.227], [-3.632, -7.27, 13.126], [-3.632, -3.649, 13.136], [-3.633, -0.001, 13.198], [-7.267, -0.002, 13.12], [-5.466, -12.723, 13.214], [-5.451, -9.086, 13.163], [-5.444, -5.448, 13.21], [-5.445, -1.817, 13.178], [-9.07, -12.724, 13.216], [-9.084, -9.086, 13.163], [-1.821, -5.448, 13.208], [-1.82, -1.817, 13.178], [-5.459, -16.365, 13.171], [-9.075, -16.364, 13.17], [-10.912, -10.388, 16.443], [-7.28, -12.79, 17.226], [-10.914, -15.097, 16.425], [-7.288, -18.091, 16.587], [-10.92, -21.032, 16.623], [-7.283, -23.265, 17.029], [-7.276, -7.659, 16.501], [-3.689, -7.802, 20.382], [-7.318, -10.166, 20.507], [-10.953, -12.884, 20.432], [-7.321, -15.584, 20.515], [-10.943, -18.056, 20.072], [-7.319, -20.638, 20.498], [-10.956, -23.312, 20.469], [-10.96, -10.314, 24.212], [-7.325, -12.91, 24.212], [-10.96, -15.506, 24.212], [-7.325, -18.102, 24.212], [-10.96, -20.698, 24.212], [-7.325, -23.295, 24.212], [-7.325, -7.717, 24.212], [-3.69, -7.717, 27.961], [-7.325, -10.314, 27.961], [-10.96, -12.91, 27.961], [-7.325, -15.506, 27.961], [-10.96, -18.102, 27.961], [-7.325, -20.698, 27.961], [-10.96, -23.295, 27.961]]}, "structure_relaxed_by_DFT": {"cell_angstrom": [[-7.269, 0.0, 0.0], [-3.635, -18.174, 0.0], [0.0, 0.0, 33.461]], "elements": ["O", "O", "O", "O", "O", "O", "O", "O", "O", "O", "Sr", "Sr", "Sr", "Sr", "Sr", "Sr", "Sr", "Sr", "Sr", "Sr", "O", "O", "O", "O", "O", "O", "O", "O", "O", "O", "Sr", "Sr", "Sr", "Sr", "Sr", "Sr", "Sr", "Sr", "Sr", "Sr", "O", "O", "O", "O", "O", "O", "O", "O", "O", "O", "Sr", "Sr", "Sr", "Sr", "Sr", "Sr", "Sr", "Sr", "Sr", "Sr", "O", "O", "O", "O", "O", "O", "O", "O", "O", "O", "Sr", "Sr", "Sr", "Sr", "Sr", "Sr", "Sr", "Sr", "Sr", "Sr", "K", "K", "K", "K", "K", "K", "K", "K", "K", "K", "K", "K", "K", "K", "K", "K", "K", "K", "K", "K", "K", "K", "K", "K", "K", "K", "K", "K"], "positions_angstrom": [[-5.452, -12.722, 5.555], [-5.452, -9.088, 5.555], [-5.452, -5.453, 5.555], [-5.452, -1.818, 5.555], [-9.087, -12.722, 5.555], [-9.087, -9.088, 5.555], [-1.817, -5.453, 5.555], [-1.817, -1.818, 5.555], [-5.452, -16.357, 5.555], [-9.087, -16.357, 5.555], [-7.27, -14.54, 5.5], [-7.27, -10.905, 5.5], [-7.27, -7.27, 5.5], [-7.27, -3.635, 5.5], [-3.635, -14.54, 5.5], [-3.635, -10.905, 5.5], [-3.635, -7.27, 5.5], [-3.635, -3.635, 5.5], [-3.635, -0.001, 5.5], [-0.0, -0.001, 5.5], [-7.27, -14.539, 8.036], [-7.27, -10.904, 8.036], [-7.27, -7.269, 8.036], [-7.27, -3.635, 8.036], [-3.635, -14.539, 8.036], [-3.635, -10.904, 8.036], [-3.635, -7.269, 8.036], [-3.635, -3.635, 8.036], [-3.635, 0.0, 8.036], [0.0, 0.0, 8.036], [-5.452, -12.722, 8.036], [-5.452, -9.087, 8.036], [-5.452, -5.452, 8.036], [-5.452, -1.817, 8.036], [-9.087, -12.722, 8.036], [-1.817, -9.087, 8.036], [-1.817, -5.452, 8.036], [-1.817, -1.817, 8.036], [-5.452, -16.356, 8.036], [-9.087, -16.356, 8.036], [-5.431, -12.722, 10.664], [-5.453, -9.087, 10.651], [-5.47, -5.453, 10.658], [-5.444, -1.814, 10.65], [-9.108, -12.722, 10.664], [-1.817, -9.087, 10.651], [-1.8, -5.453, 10.658], [-1.826, -1.814, 10.65], [-5.456, -16.355, 10.652], [-9.084, -16.355, 10.652], [-7.27, -14.531, 10.608], [-7.27, -10.91, 10.607], [-7.27, -7.264, 10.626], [-7.27, -3.634, 10.626], [-3.635, -14.538, 10.635], [-3.635, -10.906, 10.63], [-3.635, -7.261, 10.608], [-3.635, -3.641, 10.61], [-3.635, -0.002, 10.615], [-0.0, -0.003, 10.605], [-7.27, -14.533, 13.06], [-7.27, -10.907, 13.058], [-7.27, -7.282, 13.199], [-7.27, -3.608, 13.158], [-3.635, -14.566, 13.22], [-3.635, -10.885, 13.211], [-3.635, -7.267, 13.06], [-3.635, -3.645, 13.071], [-3.635, 0.003, 13.181], [-7.27, -0.0, 13.057], [-5.472, -12.721, 13.193], [-5.455, -9.082, 13.145], [-5.441, -5.446, 13.188], [-5.447, -1.817, 13.16], [-9.068, -12.721, 13.194], [-9.085, -9.083, 13.145], [-1.829, -5.446, 13.187], [-1.823, -1.817, 13.16], [-5.462, -16.364, 13.15], [-9.078, -16.364, 13.151], [-10.912, -10.466, 16.317], [-7.278, -12.845, 17.178], [-10.912, -15.077, 16.276], [-7.279, -18.101, 16.464], [-10.909, -21.027, 16.523], [-7.272, -23.246, 17.047], [-7.275, -7.605, 16.369], [-3.685, -7.821, 20.348], [-7.318, -10.174, 20.468], [-10.949, -12.889, 20.384], [-7.317, -15.596, 20.487], [-10.946, -18.054, 20.006], [-7.317, -20.603, 20.477], [-10.956, -23.308, 20.429], [-10.96, -10.311, 24.246], [-7.325, -12.908, 24.246], [-10.96, -15.504, 24.246], [-7.325, -18.1, 24.246], [-10.96, -20.696, 24.246], [-7.325, -23.293, 24.246], [-7.325, -7.715, 24.246], [-3.69, -7.715, 27.995], [-7.325, -10.311, 27.995], [-10.96, -12.908, 27.995], [-7.325, -15.504, 27.995], [-10.96, -18.1, 27.995], [-7.325, -20.696, 27.995], [-10.96, -23.293, 27.995]]}, "notes_on_the_results": {"warnings": ["To fit the cell, the film's area is reduced by over 5%. The metal's surface energy is that strained film's. The comparison with measurements used unstrained ones, so it doesn't test this one.", "The work to part, the contact angle and any cap on the work of adhesion are the strained film's too. A thick film or a drop would shed the strain, and its values would need a less strained cell."]}, "run_times": ["search of a film's placings with PET-MAD (108 atoms): 59 s on 16 vCPUs (AMD EPYC).", "r²SCAN+rVV10 relaxation of a slab, 5 runs (28 to 108 atoms): 29 to 351 s each on 16 vCPUs (AMD EPYC, Intel Xeon).", "r²SCAN+rVV10 levels of a slab (108 atoms): 180 s on 16 vCPUs (Intel Xeon).", "r²SCAN+rVV10 relaxation of a metal's crystal and slab, 2 runs (8 atoms): 7 to 28 s each on 16 vCPUs (AMD EPYC, Intel Xeon)."]}